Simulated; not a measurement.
{"material": "amorphous La₅₂Al₃₁Zr₁₇ oxide", "family": "amorphous high-κ oxides", "design": {"base": "La", "second": "Al", "second_percent": 31, "third": "Zr", "third_percent": 17, "fourth": null, "fourth_percent": 0, "nitrogen": 0}, "nominal_atomic_percent": {"Al": 11.99, "La": 20.12, "O": 61.32, "Zr": 6.58}, "method": "One cell of this glass, which learned potentials quenched from the melt and DFT then relaxed. One cell's values scatter about the glass's. Springs kept the hot anions from pairing. So fast a quench leaves more disorder than a real glass has, and the composition may really crystallise or unmix. VASP then calculated the cells in r²SCAN+rVV10 at one k-point, without spin. A cell counts as relaxed if no force is over 0.15 eV/Å. A learned potential proposes how the ions follow a strain or a field, and directions in which it slides are pinned. That can leave one cell's modulus a fifth too high. The moduli are Voigt's averages, an upper bound. Neighbours are counted within 1.32 times the cation's usual distance to its three nearest anions, and their means are over the cations. The mean bond length averages each kind of bond's median. The formation energy is from the elements' crystals and molecules, whose runs had their own cutoff and k-meshes, with no correction. The electrons' responses are plain r²SCAN's. The spectrum is of independent electrons on a finer mesh, with the empty bands raised by HSE06's shift. Tauc's line is fitted where α is 30,000 to 200,000 per cm, and no gap is given where it ends well below the cells' lowest transitions. The index is at 633 nm, from ε∞ in a finite field, with that spectrum's dispersion.", "check_against_measurements": {"summary": "Against measurements on dense films and bulk glasses of oxides and oxynitrides, this method's mean error, and its root-mean-square error in a change, were: density 1% low and 5% (45 cases); Young's modulus 18% low and 21% (29 cases); index 1% high and 3% (34 cases); dielectric constant κ 3% low and 37% (76 cases); Tauc gap 13% low and 23% (31 cases, and 1 with no value). Over amorphous materials of all sorts, they were 1% high and 2% for 50 bond lengths, and 1% high and 13% for 53 coordination numbers. No formation energy or thermal conductivity was compared.", "properties": {"density": {"bar": "met", "least_change_taken_as_resolved": "12%"}, "Young's modulus": {"bar": "missed, with an error in a change of 21% (23% among films), against a bar of 11% and 64% for predicting no change", "least_change_taken_as_resolved": "26%"}, "refractive index": {"bar": "missed, with an error in a change of 4.1% among films, against a bar of 3.5% and 19% for predicting no change", "least_change_taken_as_resolved": "7%"}, "dielectric constant κ": {"bar": "missed, with an error in a change of 37% (45% among films), against a bar of 15% and 90% for predicting no change", "least_change_taken_as_resolved": "57%"}, "Tauc gap": {"bar": "missed, with an error in a change of 23%, against a bar of 9% and 39% for predicting no change", "least_change_taken_as_resolved": "26%"}, "mean bond length": {"bar": "missed, with an error in a change of 2.7% among films, against a bar of 2% and 22% for predicting no change", "least_change_taken_as_resolved": "4%"}, "mean coordination number": {"bar": "missed, with an error in a change of 13% (15% among films), against a bar of 10% and 69% for predicting no change", "least_change_taken_as_resolved": "17%"}}}, "known_limit": "In the comparison with measurements, five of nine films with much La or Zr had a calculated κ of 1.6 to 1.8 times the measured one, though two of LaLuO₃ had a third too little. So a rise in κ that comes from adding either may not be real.", "atoms_in_the_cell": {"Al": 12, "La": 20, "O": 62, "Zr": 7}, "density_g_per_cm3": 5.4, "youngs_modulus_gpa": 97.964, "mean_coordination": 5.872, "mean_bond_length_angstrom": 2.252, "formation_energy_ev_per_atom": -3.607, "static_dielectric_constant": 19.538, "refractive_index": 1.987, "tauc_gap_ev": 5.529, "bulk_modulus_gpa": 94.137, "shear_modulus_gpa": 36.924, "electronic_dielectric_constant": 3.84, "hse06_gap_between_levels_at_gamma_ev": 5.286, "failures": [], "structure_from_the_learned_potential": {"cubic_cell_side_angstrom": 11.344, "positions_angstrom": {"Al": [[7.587, 2.717, 9.138], [0.892, 5.667, 4.306], [9.464, 5.347, 5.744], [6.817, 8.478, 10.776], [1.742, 10.793, 1.868], [4.439, 0.998, 1.723], [10.164, 3.632, 8.392], [0.327, 10.599, 4.545], [3.298, 4.114, 5.811], [5.616, 3.722, 1.83], [4.753, 6.597, 5.908], [7.208, 1.379, 0.644]], "La": [[4.497, 0.644, 9.502], [4.584, 8.873, 8.181], [6.793, 3.317, 6.174], [3.53, 5.977, 2.374], [7.851, 5.091, 0.002], [0.743, 10.606, 8.052], [5.117, 9.381, 2.486], [11.24, 7.833, 2.239], [8.221, 10.863, 8.86], [9.773, 1.5, 5.862], [0.217, 4.914, 11.228], [1.747, 2.441, 3.479], [8.604, 10.172, 2.345], [9.437, 8.892, 5.878], [10.887, 1.037, 0.036], [8.018, 6.674, 8.289], [1.125, 6.65, 7.798], [7.408, 6.718, 3.586], [2.712, 8.826, 4.909], [4.557, 5.297, 9.245]], "O": [[10.081, 7.732, 7.952], [7.986, 1.831, 7.684], [5.997, 9.804, 9.899], [9.902, 10.944, 7.103], [1.755, 7.053, 3.664], [9.335, 8.163, 3.546], [4.481, 10.687, 4.807], [3.14, 7.146, 6.445], [3.52, 8.006, 1.203], [4.848, 4.37, 0.323], [0.463, 9.292, 5.763], [9.999, 10.983, 4.284], [8.666, 5.593, 2.005], [10.394, 10.53, 9.773], [6.857, 1.532, 10.234], [9.112, 3.337, 9.792], [6.861, 8.597, 1.205], [4.374, 2.609, 2.402], [6.443, 6.792, 10.271], [4.892, 4.84, 5.762], [6.048, 0.326, 1.543], [7.364, 1.323, 5.062], [1.19, 2.542, 10.534], [8.337, 6.701, 5.847], [11.153, 5.858, 5.658], [2.388, 4.813, 10.195], [1.434, 0.504, 5.103], [9.908, 8.999, 0.79], [4.872, 7.424, 4.303], [6.957, 9.7, 3.996], [3.781, 2.904, 9.371], [3.693, 1.302, 0.187], [10.225, 3.256, 1.076], [7.244, 9.796, 6.905], [11.175, 2.295, 7.823], [8.318, 8.662, 9.813], [0.165, 4.682, 8.803], [5.754, 5.203, 2.717], [2.267, 4.613, 4.482], [7.134, 2.999, 1.352], [2.092, 4.172, 1.568], [2.883, 10.02, 6.932], [8.734, 0.582, 0.768], [2.396, 1.17, 7.935], [1.286, 9.987, 0.43], [9.559, 6.304, 10.412], [0.881, 8.538, 9.225], [3.35, 7.323, 9.383], [8.506, 4.388, 4.555], [3.496, 2.435, 5.399], [6.646, 4.113, 8.633], [2.555, 4.481, 7.347], [3.411, 11.081, 2.347], [0.895, 0.973, 1.912], [3.181, 10.055, 9.753], [11.219, 5.351, 2.895], [9.153, 4.378, 7.16], [1.087, 9.8, 3.179], [0.676, 7.232, 0.077], [5.202, 0.542, 7.097], [5.726, 6.93, 7.34], [10.859, 2.831, 4.115]], "Zr": [[2.369, 8.532, 10.806], [6.4, 10.967, 5.516], [1.756, 3.07, 8.618], [10.356, 8.358, 10.252], [3.096, 3.256, 0.069], [3.345, 0.574, 6.184], [9.76, 3.983, 2.829]]}}, "structure_relaxed_by_dft": {"cubic_cell_side_angstrom": 11.332, "positions_angstrom": {"Al": [[7.562, 2.722, 9.113], [0.884, 5.653, 4.291], [9.458, 5.335, 5.741], [6.807, 8.473, 10.768], [1.764, 10.769, 1.867], [4.442, 0.987, 1.731], [10.143, 3.63, 8.391], [0.322, 10.596, 4.514], [3.298, 4.105, 5.802], [5.617, 3.717, 1.835], [4.744, 6.598, 5.893], [7.207, 1.376, 0.625]], "La": [[4.49, 0.638, 9.508], [4.584, 8.867, 8.161], [6.78, 3.328, 6.14], [3.539, 5.964, 2.368], [7.852, 5.089, 0.004], [0.733, 10.596, 8.019], [5.12, 9.364, 2.498], [11.234, 7.817, 2.232], [8.213, 10.861, 8.853], [9.772, 1.52, 5.843], [0.217, 4.899, 11.238], [1.759, 2.437, 3.48], [8.589, 10.168, 2.334], [9.416, 8.895, 5.857], [10.916, 0.981, 0.058], [8.001, 6.676, 8.269], [1.124, 6.631, 7.789], [7.406, 6.742, 3.582], [2.693, 8.821, 4.892], [4.554, 5.294, 9.239]], "O": [[10.057, 7.748, 7.943], [7.986, 1.836, 7.668], [5.985, 9.799, 9.891], [9.883, 10.946, 7.079], [1.753, 7.04, 3.656], [9.347, 8.161, 3.535], [4.489, 10.652, 4.819], [3.136, 7.14, 6.435], [3.498, 8.023, 1.227], [4.835, 4.384, 0.34], [0.448, 9.287, 5.739], [9.988, 11.0, 4.247], [8.653, 5.585, 2.01], [10.389, 10.54, 9.755], [6.834, 1.533, 10.209], [9.078, 3.349, 9.783], [6.861, 8.586, 1.213], [4.367, 2.602, 2.397], [6.431, 6.785, 10.264], [4.89, 4.842, 5.758], [6.05, 0.324, 1.52], [7.328, 1.324, 5.062], [1.184, 2.522, 10.531], [8.322, 6.686, 5.829], [11.146, 5.846, 5.66], [2.373, 4.796, 10.174], [1.436, 0.496, 5.099], [9.902, 9.013, 0.79], [4.863, 7.424, 4.287], [6.973, 9.666, 4.019], [3.778, 2.894, 9.383], [3.664, 1.287, 0.21], [10.213, 3.248, 1.074], [7.238, 9.756, 6.929], [11.155, 2.291, 7.811], [8.307, 8.655, 9.813], [0.163, 4.671, 8.798], [5.763, 5.191, 2.732], [2.265, 4.607, 4.479], [7.128, 2.992, 1.34], [2.092, 4.18, 1.566], [2.872, 9.998, 6.919], [8.73, 0.57, 0.724], [2.393, 1.17, 7.923], [1.279, 10.019, 0.406], [9.565, 6.305, 10.409], [0.883, 8.528, 9.203], [3.353, 7.324, 9.389], [8.502, 4.358, 4.566], [3.515, 2.427, 5.392], [6.625, 4.121, 8.606], [2.563, 4.47, 7.341], [3.424, 11.052, 2.364], [0.911, 0.955, 1.947], [3.17, 10.054, 9.734], [11.19, 5.356, 2.884], [9.132, 4.397, 7.172], [1.091, 9.774, 3.165], [0.68, 7.232, 0.075], [5.196, 0.506, 7.117], [5.72, 6.93, 7.324], [10.866, 2.854, 4.128]], "Zr": [[2.369, 8.532, 10.793], [6.395, 10.941, 5.536], [1.744, 3.07, 8.617], [10.346, 8.354, 10.24], [3.096, 3.246, 0.071], [3.344, 0.57, 6.188], [9.739, 3.97, 2.827]]}}, "run_times": ["melt and quench on the learned potential PET-MAD-S 1.6 (with VASP's single points, to correct its pressure), 6 runs (98 to 101 atoms): 4,373 to 7,517 s each on 4 vCPUs (AMD EPYC, Intel Xeon).", "r²SCAN+rVV10 relaxation in VASP, 6 runs (98 to 101 atoms): 474 to 1,672 s each on 16 vCPUs (AMD EPYC, Intel Xeon).", "r²SCAN response to a field in VASP, 4 runs (98 to 101 atoms): 1,759 to 3,424 s each on 16 vCPUs (AMD EPYC, Intel Xeon).", "r²SCAN+rVV10 force constants in VASP, 4 runs (98 to 101 atoms): 1,058 to 2,016 s each on 16 vCPUs (AMD EPYC, Intel Xeon).", "r²SCAN+rVV10 elastic constants in VASP, 6 runs (98 to 101 atoms): 1,253 to 2,969 s each on 16 vCPUs (AMD EPYC, Intel Xeon).", "HSE06 levels in VASP, 4 runs (98 to 101 atoms): 357 to 485 s each on 16 vCPUs (AMD EPYC, Intel Xeon).", "r²SCAN optical spectrum in VASP, 4 runs (98 to 101 atoms): 1,193 to 2,087 s each on 16 vCPUs (AMD EPYC, Intel Xeon)."]}